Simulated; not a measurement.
{"formula": "CaYCo4Ge4", "space_group": "P4/mmm", "property": "magnetic ordering temperature, exchange couplings and magnons", "method": {"name": "r²SCAN linear response, with a classical Monte Carlo", "program": "The DFT code and UppASD 6.0.2"}, "notes": ["The spins are turned slightly, with all the electrons free to relax, and the energy is mapped on E = −Σ J e·e over pairs of unit vectors, so a positive J favours parallel spins.", "The Curie–Weiss temperature is much rougher than an ordering temperature, and can have the wrong sign where couplings compete.", "A coupling's neighbours are the number of such pairs that an atom of its first site has, on average.", "The remaining notes are on the crystal's structure and ground state.", "r²SCAN puts the magnetic metals Cr, Fe and Co too low in energy beside many of their compounds, so one that has been made can seem unstable, most of all where that element is among its competing phases."], "caution": "Some of these results are doubtful; see the notes after them.", "values": {"neel_temperature_K": 201, "mean_field_temperature_K": 439, "curie_weiss_temperature_K": -970, "model_keeps_the_order": true, "magnon_bandwidth_meV": 303, "mean_spins_with_what_they_induce_μB": {"Co": 0.75}, "chief_couplings": [{"pair": "Co–Co", "distance_Å": 2.8, "neighbours": 4, "spins": "opposed", "J_meV": -41.3}, {"pair": "Co–Co", "distance_Å": 3.96, "neighbours": 4, "spins": "parallel", "J_meV": -11.1}, {"pair": "Co–Co", "distance_Å": 5.6, "neighbours": 4, "spins": "parallel", "J_meV": -9.4}, {"pair": "Co–Co", "distance_Å": 6.26, "neighbours": 8, "spins": "opposed", "J_meV": -1.9}, {"pair": "Co–Co", "distance_Å": 6.38, "neighbours": 2, "spins": "parallel", "J_meV": 2.3}, {"pair": "Co–Co", "distance_Å": 6.38, "neighbours": 2, "spins": "parallel", "J_meV": 1.6}, {"pair": "Co–Co", "distance_Å": 6.49, "neighbours": 2, "spins": "parallel", "J_meV": 1.4}, {"pair": "Co–Co", "distance_Å": 6.49, "neighbours": 2, "spins": "parallel", "J_meV": -0.3}]}, "structure": {"cell": {"a": 3.957, "c": 10.155}, "sites": [["Ca", "1a", 0, 0, 0], ["Y", "1d", 0.5, 0.5, 0.5], ["Co", "4i", 0, 0.5, 0.2535], ["Ge", "2g", 0, 0, 0.3728], ["Ge", "2h", 0.5, 0.5, 0.1316]], "relaxed_in": "r²SCAN", "starting_structure": "a guess, made by putting other elements into a structure that a learned potential had relaxed, and scaling its cell"}, "ground_state": {"method": "r²SCAN", "program": "dft", "energy_above_hull_meV_per_atom": 6, "magnetic_order": "antiferromagnetic"}, "notes_on_the_results": {"notes": ["The state that began with all its spins parallel has lost its moments, and lies 10 meV per spin above this order in r²SCAN, which is far less than parallel spins do in the model. So its spins don't follow the model, and none of these values can be relied on.", "In this calculation it is a metal.", "All of one atom's couplings add up to: Co +113 meV. In such a sum each counts as positive where it favours this order. The model fades them out between 12 and 24 Å, and each sum is of the faded ones, though the chief couplings are given whole. In the model, parallel spins lie 182 meV per spin above this order, with the structure held.", "In the model this order is stable against every small turn, so no spiral, canting or other order lies lower.", "Moments this small change their size as they turn, which the model leaves out, so the temperatures may be wrong by a factor of two or more. Couplings that oppose this order cancel 47% of those that favour it. The Monte Carlo's figure is sensitive to errors in that share.", "The magnons are from linear spin-wave theory without anisotropy, and long waves travel at 83 km/s. But the long waves depend too much on distant couplings for that to be given as a value. The higher magnons would be broadened by the electrons' spin flips. The model holds these small moments at a fixed size, so its magnons may be far off.", "The response is on a k-mesh of 845 points, with a smearing of 0.1 eV.", "A metal's distant couplings converge slowly. In our test on 142 metals of up to 16 atoms, by the force theorem, a k-mesh 1.5 times as fine, with the couplings faded out by 36 Å, changed the mean-field temperature by a median 1%. It changed those stiffnesses and magnon speeds that we would give as values by a median 3%, and one in ten by over 14%, and it reversed the order's stability against small turns in 9 of the metals.", "The remaining notes are on the crystal's structure and ground state.", "DFT often gives a metal weak moments that the real one lacks, so this one's may not be real."]}, "run_times": {"this_property": ["r²SCAN single point (10 atoms, 100 k-points, spin-polarised, light settings): 14 s on 4 vCPUs (AMD EPYC).", "r²SCAN single point with exchange couplings (10 atoms, 845 k-points, spin-polarised): 7.2 min on 16 vCPUs (Intel Xeon).", "UppASD, classical Heisenberg Monte Carlo temperature scan with the model's ground state and spin waves (4 spins and 2,912 couplings per cell, supercells of some thousands of spins): 5.1 min on 4 vCPUs (AMD EPYC).", "Together these used 2.3 vCPU-hours."]}}